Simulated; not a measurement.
{"formula": "Ni3Si", "space_group": "Pm-3m", "property": "dilute substitutional solute", "of": {"solute": "Ga"}, "method": {"name": "r²SCAN supercell, relaxed in a fixed cell and corrected for its strain", "program": "dft", "known_error": "In pure non-magnetic metals, plain r²SCAN missed 22 measured heats of solution by 0.13 eV on average and up to 0.5, 32 changes of volume by 0.6 Å³ and up to 3.8, with transition metals' the worst, and 18 bindings with a vacancy by 0.07 eV and up to 0.2, and all three heats at saturation were 0.3 to 0.7 eV too high; no compound was checked."}, "notes": ["One atom of Ga took the place of one of Si or Ni in a supercell of 64 atoms that repeats every 9.8 Å, and the atoms were relaxed in the fixed cell. Each of two unlike sites was calculated."], "caution": "The crystal's structure or ground state is in some doubt; see the notes after the results.", "values": {"replaces": "Si", "heat_of_solution_from_its_element_eV": -1.12, "chemical_potential_of_the_replaced_atom_for_that_heat_from_its_element_eV": -1.75, "heat_of_solution_at_saturation_eV": 0.01, "change_of_volume_Å3_per_solute_atom": 2.5}, "structure": {"cell": {"a": 3.464}, "sites": [["Ni", "3c", 0, 0.5, 0.5], ["Si", "1a", 0, 0, 0]], "relaxed_in": "r²SCAN", "starting_structure": "a calculated one from the Materials Project"}, "ground_state": {"method": "r²SCAN", "program": "dft", "energy_above_hull_meV_per_atom": 0, "magnetic_order": "none"}, "notes_on_the_results": {"notes": ["Its heat of solution on Si is −1.12 eV, counted from α-Ga (space group Cmce), so dissolving it gives off heat. That is for the growth of the host that favours the solute most, with a chemical potential, counted from the element at 0 K, of −1.75 eV for Si, in equilibrium with elemental Ni. The heat would be 0.07 eV on Ni, in the growth that favours each. So those differences needn't be site preferences. The Ga prefers the site of Si to that of Ni by 1.36 eV where the host is grown poorest in Si, and the site of Si to that of Ni by 0.72 eV where it is poorest in Ni. At saturation the heat on Si is 0.01 eV, with chemical potentials, counted from the elements at 0 K, of −1.13 eV for Ga and −1.75 eV for Si, in equilibrium with solid Ni₆GaSi from the Materials Project. With little or no cost even then, it may dissolve far beyond the dilute limit, or form a compound that isn't listed.", "With the Ga on Si, relaxing moves the nearest atoms: 12 Ni by 0.03 Å outwards. The Ga stays on the site, and as nearest neighbours has 12 Ni at 2.48 Å. By the cell's stress and the host's bulk modulus, each atom of Ga would swell the crystal by 2.5 Å³, or 25% of a mean atom's volume. The Ga itself has next to no moment. The cell has a net moment of 2.58 μB. The heat is that of this magnetic state, though a real metal may screen such moments, and the functional may overstate them.", "On Ni the Ga would change the volume by +4.0 Å³, and has 8 Ni at 2.42 Å and 4 Si at 2.59 Å.", "No site between the atoms was calculated. Each cell was relaxed again after the Ga had been pushed 0.3 Å off its place, so that no symmetry could hold it. That gained no more than 0.02 eV. A lower form may still have been missed. Zero-point motion and the entropy of vibrations are left out.", "The remaining notes are on the crystal's structure and ground state.", "Learned potentials relaxed some other structures of this formula and put them higher, and DFT didn't calculate them, so one may still be lower."]}, "run_times": {"this_property": ["Choice of a supercell: 2 s on 16 vCPUs (Intel Xeon).", "r²SCAN single point (4 atoms, 3,456 k-points): 8 s on 4 vCPUs (Intel Xeon 6975P-C).", "r²SCAN single point, 2 runs (4 atoms, 3,456 k-points): 8 to 9 s each on 4 vCPUs (AMD EPYC).", "r²SCAN single point, 4 runs (64 atoms): from 22 s (3×3×3 k-mesh, spin-polarised) to 78 s (6×6×6 k-mesh) on 16 vCPUs (AMD EPYC), summing to 3.5 min.", "r²SCAN relaxation in a fixed cell, 7 runs (64 atoms, 3×3×3 k-mesh): from 13 s (4 steps) to 3.3 min (spin-polarised, 4 steps) on 16 vCPUs (AMD EPYC), summing to 6.4 min.", "Together these used 2.7 vCPU-hours.", "Its runs, timed or not, include those on the perfect crystal, but not any shared ones behind its elements' energies and its competing phases."]}}